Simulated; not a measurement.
{"reaction": "[Sn(OH)₄(H₂O)₂] + C₆H₈O₇ ⇌ [Sn(C₆H₆O₇)(OH)₂(H₂O)₂] + 2 H₂O", "what": "Exchange of hydroxide, oxide or water for C₆H₈O₇, to give Sn(IV) with 1 × citrate, at a net charge of 0", "ligand": {"name": "citrate", "as_a_neutral_molecule": "C₆H₈O₇", "SMILES_without_its_movable_protons,_and_with_its_donors_numbered": "[O-:1]C(CC([O-:4])=[O:5])(CC([O-:6])=[O:7])C([O-:2])=[O:3]"}, "about": "An equilibrium in water at 25 °C and infinite dilution, of the sort that decides what wet etches, cleans and polishes dissolve and keep in solution. A complex here has one central atom, and is given in its lowest form found, with whatever number of bound waters that has. Ions and ligands are crossed to fill series, so many of these species would really precipitate, polymerise or react further, or form too slowly to be seen, and none of that is considered.", "series": ["Exchange of hydroxide, oxide or water for C₆H₈O₇, to give M(IV) with 1 × citrate, at a net charge of 0", "Exchange of hydroxide, oxide or water for L, with a charge of 0, to give Sn(IV) with 1 × L, at a net charge of 0", "Exchange of hydroxide, oxide or water for C₆H₈O₇, to give Sn(IV) with n × citrate, at a net charge of 0", "Exchange of hydroxide, oxide or water for C₆H₈O₇, to give Sn(IV) with 1 × citrate, at a net charge of q"], "method": {"solvent": "There are two models of the water, both inside a continuum. The fuller one gives each solute 12 explicit outer waters, beyond any that are bound to its centre. The other has no outer waters. The continuum has no hydrogen bonds, and hydrates small or highly charged ions too weakly, so without outer waters a reaction that neutralises charge is often too favourable by many powers of ten.", "structures": "The learned potential OrbMol-v2, with a cheap continuum and corrections from DFT, searched the number of bound waters, the donors, the protons' places, the shape and the conformation. The lowest forms were then relaxed in B3LYP-D4 by PySCF, in C-PCM water with SMD's radii, with def2-SVP on H to F, def2-TZVP on heavier atoms (less the main groups' f functions), and diffuse functions on N, chalcogens and halogens. They were ranked by their free energy in ωB97M-V, the main method, less 8 kJ/mol for each bound water, which is our estimate of its gain from outer waters. The lowest was given outer waters, as were any close second and any likely form with one or two more bound waters, which may last only among outer ones. The lowest of those was then taken, by that method and the potential's vibrations, or by DFT's own where those were in doubt. It's used in every method. The model with no outer waters uses the form from which that cluster was begun, which needn't be its own lowest. Except under its clusters, a species is described below as it is with no outer waters.", "outer_waters": "The learned potential searched about 250 arrangements of the outer waters on that form, and B3LYP-D4 relaxed the whole of the likeliest cluster in which the solute keeps its protons and ligands. Its vibrations are from one-sided differences of DFT's forces, less the potential's estimate of their anharmonic error. A solute X has the chemical potential of X(H₂O)₁₂, less that of (H₂O)₁₂ at a twelfth of the liquid's concentration. One minimum so stands for the liquid's many arrangements. Bound waters may come off as it relaxes, which leaves more than 12 outer ones, and those further ones are subtracted at water's own chemical potential. The solute's conformation isn't searched again among the waters, so it may keep an inner hydrogen bond that they would really open. A free ligand, or an ion with only water's ligands, usually has the mean of two or three independent searches. Any CCSD(T) value with outer waters is ωB97M-V's, plus what CCSD(T) changes in the reaction without them, in which each proton is for this counted as H₃O⁺ less H₂O. There is none if a species has another form among the waters.", "free_energies": "All methods share the terms for nuclear motion: a rigid rotor with B3LYP-D4's unscaled harmonic vibrations, from differences of its forces, with Grimme's free-rotor entropy for modes under about 100 cm⁻¹. Small imaginary wavenumbers, which waters' nearly free turns often give, count as real. The terms include the spin's multiplicity and the symmetry number, which for a complex and its clusters is that of its donors on the nearest ideal polyhedron, halved if it's chiral and its ligand isn't. A linear complex has the whole molecule's, if that is larger. Other forms, conformers and orbital degeneracy aren't counted. Solutes are at 1 mol/L, and water is the pure liquid.", "open_forms": "Where one of the free ligand's lowest forms was closed by a hydrogen bond from an acidic OH, its open conformers were searched too, and the lowest was also given outer waters, unless it lay far higher.", "energies": "Final energies are single points by PySCF, in the def2-TZVPD basis with density fitting, in SMD's continuum of water at 25 °C, with SMD18's radii for Br and I and at least 2 Å for each metal. Elements past Kr have def2's scalar-relativistic core potentials, and there is no other relativity, no spin–orbit coupling and no counterpoise correction. The second continuum is C-PCM, with 1.2 times the van der Waals radii (1.32 Å for H, and at least 2.4 Å for metals) and no surface tensions. The values in a vacuum are on the same structures. There most ions with two or more negative charges don't bind their last electrons, which only the basis holds in.", "water": "With outer waters, a water molecule's chemical potential is the step from (H₂O)₁₂ to (H₂O)₁₃, by the means of about 16 searches of each. Without them, it's that of one molecule in the continuum, at 55.34 mol/L.", "properties": "Charges, spins and Wiberg's bond orders are of ωB97M-V's orbitals in SMD, in intrinsic atomic orbitals that are built on the free atoms' Hartree–Fock orbitals. The frontier levels are that calculation's too, where the lowest empty one is often a diffuse state, and the dipole is about the centre of mass.", "tests": "Of 464 species that were searched again with twice the starts, 13 came out over 14 kJ/mol lower with outer waters, which is 2.5 powers of ten in a constant, and 13 as much higher. The largest fall was 25 kJ/mol. Of 925 searches of outer waters on ions that had several, 1 ended over 25 kJ/mol above their middle one, or the lower of two. Such a stray is left out, but wouldn't be noticed in a complex with a ligand, which nearly always has only one. In 189 reactions with no outer waters, ωB97M-V/def2-QZVPPD was 2.9 kJ/mol from the main method on average (4.2% of their free energies' mean size). In 189 reactions with no outer waters, ωB97M-V by Psi4 was 0.9 kJ/mol from the main method on average (1.3% of their free energies' mean size).", "runs": "The runs below include those on rival forms, whose warnings needn't apply to the forms that are used."}, "results": [{"model": "with 12 outer waters", "equation": "[Sn(OH)₄(H₂O)₂] + C₆H₈O₇ ⇌ [Sn(C₆H₆O₇)(OH)₂(H₂O)₂] + 2 H₂O", "known_error": "We found too few measured constants of this sort to check it. As a rough guide, this is the check of our binding constants. Against 553 binding constants that were measured, or follow from measured constants, ωB97M-V's values with 12 outer waters were 2.5 powers of ten off on average (50% of their mean size), with a mean error of +1.8.", "scatter": "Independent searches of one solute's outer waters scatter by about 6 kJ/mol, which here is a standard deviation of about 1.3 in the value.", "log₁₀ K of exchange": {"ωB97M-V": 5.6, "PBE0-D3(BJ)": 7.0, "r²SCAN-D4": 4.7}, "agreement": "The 3 methods agree in sign, and span 2.3, or 41% of ωB97M-V's value. They share the structures and the model of the water, whose errors aren't in that spread."}, {"model": "with no outer waters", "equation": "[Sn(OH)₄(H₂O)₂] + C₆H₈O₇ ⇌ [Sn(C₆H₆O₇)(OH)₂(H₂O)₂] + 2 H₂O", "known_error": "We found too few measured constants of this sort to check it. As a rough guide, this is the check of our binding constants. Against 553 binding constants that were measured, or follow from measured constants, ωB97M-V's values with no outer waters were 9.3 powers of ten off on average (185% of their mean size), with a mean error of +9.3.", "log₁₀ K of exchange": {"ωB97M-V": 7.6, "PBE0-D3(BJ)": 9.3, "r²SCAN-D4": 8.4, "LC-ωPBE-D3(BJ)": 9.4}, "agreement": "The 4 methods agree in sign, and span 1.8, or 24% of ωB97M-V's value. They share the structures and the model of the water, whose errors aren't in that spread.", "in_another_continuum": {"ωB97M-V in C-PCM": 7.0}}], "free_energy's_parts_kJ_per_mol": {"ωB97M-V energy in a vacuum": -1.9, "ωB97M-V SMD solvation": -50.3, "B3LYP-D4 nuclear motion, with spin and symmetry": 8.5, "total with no outer waters": -43.7, "ωB97M-V change to the model with outer waters": 11.4, "total with 12 outer waters": -32.2}, "species": [{"species": "[Sn(OH)₄(H₂O)₂]", "spin": "singlet", "coordination_number": 6, "shape": "distorted octahedral", "opposite_each_other": ["H₂O and OH", "H₂O and OH", "OH and OH"], "bonds_to_the_centre": [{"donor": "OH", "B3LYP-D4_lengths_Å": [2.021, 2.025, 2.031, 2.033], "ωB97M-V_bond_orders": [0.61, 0.6, 0.59, 0.59]}, {"donor": "H₂O", "B3LYP-D4_lengths_Å": [2.294, 2.31], "ωB97M-V_bond_orders": [0.26, 0.26]}], "ωB97M-V_charges_e": {"Sn": 1.96, "OH, on average": -0.58, "H₂O, on average": 0.17}, "most_positive_proton": {"on": "O", "ωB97M-V_charge_e": 0.441, "B3LYP-D4_bond_length_Å": 0.973}, "ωB97M-V_levels_eV": {"highest filled": -10.799, "lowest empty": 0.226}, "ωB97M-V_dipole_D": 6.47, "ωB97M-V_SMD_solvation_energy_kJ_per_mol": -150.7, "B3LYP-D4_zero_point_energy_kJ_per_mol": 263.0, "symmetry_number": 2, "searched": {"relaxations by the learned potential": 264, "constitutions ranked by DFT": 7, "forms that DFT began to relax": 6}, "other_forms": [{"form": "[Sn(OH)₄(H₂O)]", "spin": "singlet", "shape": "trigonal bipyramidal", "donors": {"OH": 4, "H₂O": 1}, "free_energy_above_it_with_no_outer_waters_kJ_per_mol": {"ωB97M-V": 6.1, "PBE0-D3(BJ)": 0.9, "r²SCAN-D4": 8.9, "LC-ωPBE-D3(BJ)": 1.5}}, {"form": "[Sn(OH)₄]", "spin": "singlet", "shape": "tetrahedral", "donors": {"OH": 4}, "free_energy_above_it_with_no_outer_waters_kJ_per_mol": {"ωB97M-V": 16.1, "PBE0-D3(BJ)": 5.6, "r²SCAN-D4": 22.8, "LC-ωPBE-D3(BJ)": 7.2}}], "its_clusters_with_outer_waters": [{"hydrogen_bonds_given_to_the_outer_waters": 7, "hydrogen_bonds_taken_from_them": 8, "ωB97M-V_charge_on_them_e": -0.06, "B3LYP-D4_bonds_to_the_centre_Å": {"OH": [2.044, 2.057, 2.064, 2.069], "H₂O": [2.174, 2.203]}, "ωB97M-V_chemical_potential_less_that_with_no_outer_waters_kJ_per_mol": -13.4}, {"hydrogen_bonds_given_to_the_outer_waters": 8, "hydrogen_bonds_taken_from_them": 7, "ωB97M-V_charge_on_them_e": -0.03, "B3LYP-D4_bonds_to_the_centre_Å": {"OH": [2.028, 2.057, 2.068, 2.069], "H₂O": [2.182, 2.188]}, "ωB97M-V_chemical_potential_less_that_with_no_outer_waters_kJ_per_mol": -26.0}, {"hydrogen_bonds_given_to_the_outer_waters": 7, "hydrogen_bonds_taken_from_them": 8, "ωB97M-V_charge_on_them_e": -0.12, "B3LYP-D4_bonds_to_the_centre_Å": {"OH": [2.037, 2.054, 2.064, 2.07], "H₂O": [2.174, 2.179]}, "ωB97M-V_chemical_potential_less_that_with_no_outer_waters_kJ_per_mol": -25.1}]}, {"species": "C₆H₈O₇", "spin": "singlet", "the_ligands'_movable_protons_are_on": {"alcohol O": 1, "carboxyl O (like atom 4)": 2, "carboxyl O (like atom 2)": 1}, "most_positive_proton": {"on": "O", "ωB97M-V_charge_e": 0.437, "B3LYP-D4_bond_length_Å": 0.977}, "ωB97M-V_most_negative_donor's_charge_e": -0.63, "ωB97M-V_levels_eV": {"highest filled": -10.718, "lowest empty": 0.805}, "ωB97M-V_dipole_D": 6.27, "ωB97M-V_SMD_solvation_energy_kJ_per_mol": -93.7, "B3LYP-D4_zero_point_energy_kJ_per_mol": 398.0, "symmetry_number": 1, "searched": {"relaxations by the learned potential": 528, "constitutions ranked by DFT": 5, "forms that DFT began to relax": 12}, "other_forms": [{"form": "C₆H₈O₇", "spin": "singlet", "the_ligands'_movable_protons_are_on": {"alcohol O": 1, "carboxyl O (like atom 4)": 2, "carboxyl O (like atom 2)": 1}, "conformation": "closed by a hydrogen bond from an acidic OH to another of its oxygens", "free_energy_above_it_with_no_outer_waters_kJ_per_mol": {"ωB97M-V": 4.2, "PBE0-D3(BJ)": 1.1, "r²SCAN-D4": 2.1, "LC-ωPBE-D3(BJ)": 2.2}}], "forms_compared_with_outer_waters": {"about": "Each is from its own search, and as DFT left it. Their free energies are by ωB97M-V and the learned potential's vibrations, and are unsure by about 10 kJ/mol. ", "forms": [{"form": "C₆H₈O₇", "spin": "singlet", "the_ligands'_movable_protons_are_on": {"alcohol O": 1, "carboxyl O (like atom 4)": 2, "carboxyl O (like atom 2)": 1}, "free_energy_kJ_per_mol": 0}, {"form": "C₆H₈O₇", "spin": "singlet", "the_ligands'_movable_protons_are_on": {"alcohol O": 1, "carboxyl O (like atom 4)": 2, "carboxyl O (like atom 2)": 1}, "conformation": "closed by a hydrogen bond from an acidic OH to another of its oxygens", "free_energy_kJ_per_mol": 3}]}, "its_clusters_with_outer_waters": [{"hydrogen_bonds_given_to_the_outer_waters": 3, "hydrogen_bonds_taken_from_them": 6, "ωB97M-V_charge_on_them_e": 0.13, "ωB97M-V_chemical_potential_less_that_with_no_outer_waters_kJ_per_mol": -11.0}, {"hydrogen_bonds_given_to_the_outer_waters": 3, "hydrogen_bonds_taken_from_them": 5, "ωB97M-V_charge_on_them_e": 0.15, "ωB97M-V_chemical_potential_less_that_with_no_outer_waters_kJ_per_mol": -15.3}, {"hydrogen_bonds_given_to_the_outer_waters": 3, "hydrogen_bonds_taken_from_them": 6, "ωB97M-V_charge_on_them_e": 0.14, "ωB97M-V_chemical_potential_less_that_with_no_outer_waters_kJ_per_mol": -0.6}]}, {"species": "[Sn(C₆H₆O₇)(OH)₂(H₂O)₂]", "spin": "singlet", "coordination_number": 6, "shape": "distorted octahedral", "opposite_each_other": ["H₂O and OH", "H₂O and carboxyl O (like atom 2) of C₆H₆O₇", "OH and alcohol O of C₆H₆O₇"], "bonds_to_the_centre": [{"donor": "alcohol O of C₆H₆O₇", "B3LYP-D4_lengths_Å": [2.048], "ωB97M-V_bond_orders": [0.5]}, {"donor": "carboxyl O (like atom 2) of C₆H₆O₇", "B3LYP-D4_lengths_Å": [2.111], "ωB97M-V_bond_orders": [0.42]}, {"donor": "OH", "B3LYP-D4_lengths_Å": [1.999, 2.015], "ωB97M-V_bond_orders": [0.66, 0.63]}, {"donor": "H₂O", "B3LYP-D4_lengths_Å": [2.216, 2.221], "ωB97M-V_bond_orders": [0.32, 0.31]}], "ωB97M-V_charges_e": {"Sn": 1.97, "C₆H₆O₇": -1.23, "OH, on average": -0.54, "H₂O, on average": 0.17}, "the_ligands'_movable_protons_are_on": {"carboxyl O (like atom 4)": 2}, "most_positive_proton": {"on": "O", "ωB97M-V_charge_e": 0.451, "B3LYP-D4_bond_length_Å": 0.975}, "ωB97M-V_levels_eV": {"highest filled": -10.057, "lowest empty": 0.23}, "ωB97M-V_dipole_D": 15.68, "ωB97M-V_SMD_solvation_energy_kJ_per_mol": -233.0, "B3LYP-D4_zero_point_energy_kJ_per_mol": 545.3, "symmetry_number": 0.5, "searched": {"relaxations by the learned potential": 308, "constitutions ranked by DFT": 32, "forms that DFT began to relax": 9}, "other_forms": [{"form": "[Sn(C₆H₅O₇)(OH)(H₂O)₂]", "spin": "singlet", "shape": "octahedral", "donors": {"alcohol O of C₆H₅O₇": 1, "carboxyl O (like atom 4) of C₆H₅O₇": 1, "carboxyl O (like atom 2) of C₆H₅O₇": 1, "H₂O": 2, "OH": 1}, "the_ligands'_movable_protons_are_on": {"carboxyl O (like atom 4)": 1}, "free_energy_above_it_with_no_outer_waters_kJ_per_mol": {"ωB97M-V": 0.0, "PBE0-D3(BJ)": -1.3, "r²SCAN-D4": 2.8, "LC-ωPBE-D3(BJ)": -4.9}}, {"form": "[Sn(C₆H₆O₇)(OH)₂(H₂O)]", "spin": "singlet", "shape": "octahedral", "donors": {"alcohol O of C₆H₆O₇": 1, "carboxyl O (like atom 4) of C₆H₆O₇": 1, "carboxyl O (like atom 2) of C₆H₆O₇": 1, "OH": 2, "H₂O": 1}, "the_ligands'_movable_protons_are_on": {"carboxyl O (like atom 4)": 2}, "free_energy_above_it_with_no_outer_waters_kJ_per_mol": {"ωB97M-V": 6.0, "PBE0-D3(BJ)": 11.5, "r²SCAN-D4": 13.8, "LC-ωPBE-D3(BJ)": 7.0}}], "B3LYP-D4_harmonic_wavenumbers_cm⁻¹": "37 53 57 67 85 96 104 116 130 136 155 161 170 191 196 199 225 234 243 244 255 284 319 329 345 359 381 401 431 486 529 546 547 570 573 592 603 626 656 688 706 748 758 798 854 871 899 911 923 935 948 954 981 1056 1096 1138 1181 1259 1274 1290 1310 1330 1359 1377 1406 1430 1469 1590 1612 1696 1728 1746 2950 3059 3072 3123 3155 3256 3689 3707 3769 3776 3780 3780", "B3LYP-D4_atoms_Å": "Sn 0.000 0.000 0.000; O -1.930 0.138 0.672; C -2.170 -0.447 1.942; C -2.166 0.665 3.029; C -3.025 1.878 2.716; O -3.596 2.520 3.583; O -3.084 2.254 1.446; C -3.527 -1.159 1.934; C -3.654 -2.343 1.013; O -4.853 -2.907 1.097; O -2.789 -2.786 0.271; C -1.025 -1.424 2.332; O 0.074 -1.317 1.648; O -1.165 -2.201 3.273; H -2.468 0.263 4.003; H -1.138 1.051 3.128; H -3.781 -1.507 2.946; H -4.315 -0.442 1.653; O 1.706 -0.486 -0.923; O -0.786 1.024 -1.808; O 0.568 1.711 0.900; O -0.720 -1.803 -1.069; H -2.598 1.559 0.894; H -4.907 -3.670 0.488; H 2.400 0.158 -0.711; H -1.593 1.552 -1.668; H -0.149 1.611 -2.254; H 1.459 1.978 0.622; H -0.955 -1.675 -2.003; H -1.525 -2.169 -0.609", "its_clusters_with_outer_waters": [{"hydrogen_bonds_given_to_the_outer_waters": 6, "hydrogen_bonds_taken_from_them": 5, "ωB97M-V_charge_on_them_e": 0.29, "B3LYP-D4_bonds_to_the_centre_Å": {"alcohol O of C₆H₆O₇": [2.063], "carboxyl O (like atom 2) of C₆H₆O₇": [2.118], "OH": [2.016, 2.031], "H₂O": [2.141, 2.157]}, "ωB97M-V_chemical_potential_less_that_with_no_outer_waters_kJ_per_mol": -37.1}], "the_first_cluster's_B3LYP-D4_atoms_Å": "Sn 0.000 0.000 0.000; O -1.914 0.228 0.734; C -2.197 -0.470 1.933; C -2.152 0.531 3.121; C -2.962 1.799 2.916; O -3.514 2.384 3.836; O -3.000 2.286 1.684; C -3.586 -1.129 1.850; C -3.687 -2.334 0.949; O -4.695 -3.121 1.236; O -2.913 -2.581 0.022; C -1.114 -1.548 2.220; O -0.038 -1.493 1.502; O -1.295 -2.376 3.111; H -2.473 0.054 4.055; H -1.109 0.865 3.252; H -3.930 -1.423 2.850; H -4.307 -0.383 1.476; O 1.661 -0.678 -0.919; O -0.460 1.580 -1.370; O 0.907 1.334 1.233; O -0.931 -1.448 -1.300; H -2.529 1.618 1.078; H -4.730 -3.930 0.604; H 2.429 -0.067 -0.830; H -1.214 1.488 -2.020; H 0.371 1.964 -1.840; H 0.494 2.217 1.148; H -1.055 -1.258 -2.288; H -1.770 -1.793 -0.900; O -2.426 -5.959 -1.307; H -1.708 -5.440 -0.861; H -2.368 -5.715 -2.244; O 1.400 5.035 -1.141; H 0.682 4.754 -0.529; H 1.014 5.744 -1.677; O 1.519 -0.193 -3.641; H 1.574 -0.427 -2.681; H 1.579 0.777 -3.641; O -0.641 -4.486 0.139; H 0.185 -4.077 -0.215; H -1.255 -3.743 0.272; O 3.507 1.701 1.662; H 2.520 1.573 1.561; H 3.616 2.615 1.965; O -1.108 -0.910 -3.837; H -0.166 -0.610 -3.902; H -1.634 -0.085 -3.784; O 1.675 2.589 -2.372; H 1.636 3.512 -2.019; H 2.425 2.161 -1.894; O 3.656 1.249 -0.984; H 3.765 1.491 -0.027; H 4.545 1.074 -1.328; O -4.831 -5.228 -0.255; H -3.959 -5.476 -0.664; H -5.439 -5.104 -1.000; O -0.471 3.762 0.454; H -1.266 3.978 0.966; H -0.765 3.121 -0.222; O -2.489 1.406 -3.082; H -3.342 1.238 -2.649; H -2.626 2.204 -3.619; O 1.768 -3.410 -0.764; H 1.778 -2.423 -0.836; H 1.991 -3.726 -1.653"}], "run_times": ["a search by a learned potential (OrbMol-v2, with a cheap continuum), with single points by B3LYP-D4 in C-PCM water in PySCF, 2 runs (3 to 15 atoms): 18 to 136 s each on 8 vCPUs (AMD EPYC).", "relaxation of the likeliest forms by B3LYP-D4 in C-PCM water, in PySCF, 3 runs (15 to 21 atoms): 237 to 549 s each on 8 vCPUs (AMD EPYC).", "a search by a learned potential (OrbMol-v2, with a cheap continuum), with single points and forces by B3LYP-D4 in C-PCM water in PySCF (15 atoms): 153 s on 8 vCPUs (AMD EPYC).", "relaxation of the likeliest forms by B3LYP-D4 in C-PCM water, in PySCF (3 atoms): 17 s on 4 vCPUs (AMD EPYC).", "vibrations by B3LYP-D4 in C-PCM water, in PySCF, 3 runs (3 to 12 atoms): 5 to 327 s each on 4 vCPUs (AMD EPYC).", "def2-TZVPD single points in PySCF, in four functionals in SMD water, and in ωB97M-V also in C-PCM and a vacuum, 12 runs (3 to 21 atoms): 11 to 1,113 s each on 4 vCPUs (AMD EPYC, Intel Xeon).", "vibrations by B3LYP-D4 in C-PCM water, in PySCF, 5 runs (15 to 27 atoms): 179 to 1,829 s each on 16 vCPUs (AMD EPYC, Intel Xeon).", "a search of outer waters by a learned potential (OrbMol-v2, with a cheap continuum), 10 runs (51 to 66 atoms): 541 to 1,879 s each on 32 vCPUs (AMD EPYC, Intel Xeon).", "relaxation with outer waters by B3LYP-D4 in C-PCM water, in PySCF, 9 runs (51 to 57 atoms): 580 to 1,266 s each on 16 vCPUs (AMD EPYC, Intel Xeon).", "vibrations with outer waters by B3LYP-D4 in C-PCM water, in PySCF, 20 runs (51 to 66 atoms): 1,308 to 6,173 s each on 32 vCPUs (AMD EPYC, Intel Xeon).", "def2-TZVPD single points in PySCF, in three functionals in SMD water, 3 runs (51 atoms): 943 to 1,234 s each on 16 vCPUs (AMD EPYC, Intel Xeon).", "a search by a learned potential (OrbMol-v2, with a cheap continuum), with single points by B3LYP-D4 in C-PCM water in PySCF (21 atoms): 308 s on 16 vCPUs (AMD EPYC).", "a search by a learned potential (OrbMol-v2, with a cheap continuum), with single points and forces by B3LYP-D4 in C-PCM water in PySCF, 2 runs (21 to 33 atoms): 368 to 1,281 s each on 16 vCPUs (AMD EPYC).", "def2-TZVPD single points in PySCF, in three functionals in SMD water, 6 runs (57 atoms): 830 to 1,025 s each on 32 vCPUs (AMD EPYC, Intel Xeon).", "relaxation of the likeliest forms by B3LYP-D4 in C-PCM water, in PySCF (33 atoms): 1,334 s on 16 vCPUs (AMD EPYC).", "def2-TZVPD single points in PySCF, in four functionals in SMD water, and in ωB97M-V also in C-PCM and a vacuum, 4 runs (27 to 30 atoms): 856 to 1,092 s each on 8 vCPUs (AMD EPYC, Intel Xeon).", "vibrations by B3LYP-D4 in C-PCM water, in PySCF (30 atoms): 784 s on 32 vCPUs (AMD EPYC).", "relaxation with outer waters by B3LYP-D4 in C-PCM water, in PySCF (66 atoms): 1,233 s on 32 vCPUs (AMD EPYC).", "def2-TZVPD single points in PySCF, in three functionals in SMD water (66 atoms): 1,175 s on 60 vCPUs (Intel Xeon)."]}